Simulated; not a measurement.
{"formula": "Mn2CoSi", "space_group": "I4/mmm", "property": "optical response and colour of a metal", "method": {"name": "r²SCAN", "program": "dft", "known_error": "In our tests on 21 metals, its reflectance near 633 nm missed the measured one by 4 percentage points in the median, but by 19 to 28 in copper, TiN and AuAl₂, and in an earlier test by 38 in VN."}, "notes": ["The spectrum is that of independent particles, without local fields or spin–orbit coupling. The free electrons' damping isn't calculated, but taken as 0.1 eV. The transitions between bands are smeared by 0.1 eV, and their lifetimes, which would smooth peaks and dips, are left out.", "A reflectance is a flat surface's at normal incidence, and the colour is that of its mirror reflection in daylight. They and ε are means over polarisations. The film is free-standing and has that mean ε, and the sunlight is AM1.5G. The sphere is far smaller than the wavelength, and a value for a range is a mean over photon energy. The dip is the lowest clear local minimum from 390 to 750 nm, and its place is only rough.", "These are the figures of the magnetic order that is given, and can change much with that order. The plasma energy and colour can be far off if the moments are false.", "The lowest plasmon is taken as the first energy at which ε₁ rises through zero with an ε₂ under 2, or under 5 if that zero is sharp. The strongest peak of energy loss can lie far higher. Over 8 eV ε₁ often grazes zero, so the plasmon can be many eV wide, and another zero could have counted. Its energy hasn't been tested against measurement.", "The remaining notes are on the crystal's structure and ground state.", "r²SCAN puts the magnetic metals Cr, Fe and Co too low in energy beside many of their compounds, so one that has been made can seem unstable, most of all where that element is among its competing phases.", "r²SCAN can give a metal moments that are too large, or that the real one lacks, and can choose the wrong order.", "r²SCAN's large moments on Mn made several metals' volumes over 5% too large in our tests."], "structure": {"cell": {"a": 3.95, "c": 11.72}, "sites": [["Mn", "4c", 0, 0.5, 0], ["Mn", "4e", 0, 0, 0.1283], ["Co", "4d", 0, 0.5, 0.25], ["Si", "4e", 0, 0, 0.3657]], "relaxed_in": "r²SCAN", "starting_structure": "a calculated one from the Alexandria database"}, "values": {"unscreened_plasma_energy_of_free_electrons_eV": 3.07, "least_unscreened_plasma_energy_over_polarisations_eV": 2.75, "polarisation_of_plasmon_and_onset": "across c", "lowest_plasmon_eV": 20.45, "interband_onset_eV": null, "reflectance_percent": {"450 nm": 48, "550 nm": 46, "633 nm": 50, "650 nm": 51}, "permittivity_at_633_nm": {"ε1": 6.7, "ε2": 21}, "dip_in_reflectance": {"wavelength_nm": 510, "reflectance_percent": 45}, "interband_ε2": {"0.5 eV": 32, "0.75 eV": 24, "1 eV": 21, "1.25 eV": 16, "1.5 eV": 18, "2 eV": 19, "3 eV": 22, "5 eV": 8.8}, "colour_CIELAB": {"L*": 74, "a*": 3, "b*": -1, "C*": 3}, "sunlight_absorbed_by_an_opaque_piece_percent": 50, "daylight_through_a_10_nm_film_percent": 25, "width_of_hyperbolic_range_eV": 0.0, "absorption_of_a_small_sphere_in_water_um2_per_um3": {"400 to 700 nm": 9.4, "700 to 1350 nm": 4.2}, "mean_interband_ε2_from_800_to_2500_nm": 21}, "ground_state": {"method": "r²SCAN", "program": "dft", "energy_above_hull_meV_per_atom": 52, "magnetic_order": "ferrimagnetic"}, "notes_on_the_results": {"notes": ["The free electrons' plasma energy is 3.07 eV (3.2 across c and 2.7 along c). The plasmon is given for light polarised across c, where the crystal conducts best. That polarisation's ε₁ first rises through zero at 0.65 eV, but with an ε₂ of 30 that is too damped to count as a plasmon. The lowest zero that is sharp, or has little loss, is the plasmon at 20.45 eV.", "Up to 8 eV, the mean ε₂ of the transitions between bands has local peaks of 25 at 1.8 eV and 23 at 3.1 eV. For light polarised across c, the ε₂ of the transitions between bands is already over 1 at 0.3 eV, the lowest energy that is looked at, so no onset is given. A clear window, in which it stays under 1 just above the plasmon, is looked for only where the plasmon lies under 5 eV.", "At 633 nm, depending on the polarisation, it reflects 47% across c and 56% along c, a contrast of 9 points.", "The absorption of a small sphere of it in water has no strong, clear peak between 0.5 and 5 eV, but rises to 55 μm² per μm³ by 5 eV. The sphere's plasmon needs ε₁ near −3.5 and a small ε₂.", "From 6.49 eV to 7.18 eV, ε₁ is negative for one polarisation and positive for another, and that is the widest of several such stretches. But to count as hyperbolic it has to be larger in size than ε₂ in both, and no such range is 0.05 eV wide. Within that stretch it comes nearest at 6.98 eV, where ε is −1.1 + 8.0i across c and 1.1 + 7.7i along c."]}, "run_times": {"this_property": ["r²SCAN single point with independent-particle optics (8 atoms, 972 k-points, 61 empty bands, spin-polarised): 15 min on 4 vCPUs (AMD EPYC)."]}}